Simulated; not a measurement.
{"material": "amorphous Sn₈Se₉₂", "nominal_atomic_percent": {"Se": 92.0, "Sn": 8.0}, "how_its_cells_were_made": "A learned potential (a NEP) cooled 6 melts of about 100 atoms (starting temperature 1200 K) at 0.7 K/ps, under 0.3 GPa, and another, PET-MAD, annealed them. VASP, in r²SCAN+rVV10 without spin, then relaxed each glass's atoms and volume at 0 K. The melts were cooled under a load, which was chosen to bring six trial glasses near their measured densities. So fast a quench leaves more disorder than a real glass has, and the composition may really crystallise or unmix.", "cell": "Number 4 of 6. One cell's values scatter about the glass's.", "atoms_in_the_cell": {"Se": 92, "Sn": 8}, "structure": {"method": "A learned potential's quench, last relaxed in r²SCAN+rVV10 by our DFT code.", "cubic_cell_side_angstrom": 14.639, "positions_angstrom": {"Se": [[11.23, 3.06, 1.78], [4.88, 2.16, 13.87], [5.68, 4.06, 4.96], [0.57, 13.33, 0.71], [5.93, 13.32, 5.28], [13.22, 13.26, 3.7], [7.9, 12.51, 14.01], [4.82, 0.98, 3.13], [2.63, 8.29, 0.92], [14.41, 6.52, 9.71], [1.9, 2.15, 5.99], [13.34, 5.38, 4.42], [3.43, 11.05, 9.85], [11.6, 14.52, 4.74], [10.77, 4.63, 13.45], [13.34, 9.07, 11.33], [10.16, 10.01, 11.07], [3.83, 1.07, 6.97], [9.7, 12.45, 2.4], [8.01, 8.87, 1.18], [13.87, 3.1, 4.54], [7.24, 1.68, 13.63], [11.01, 5.99, 11.54], [5.21, 6.52, 2.68], [10.47, 14.04, 10.57], [4.99, 4.44, 14.33], [14.06, 8.69, 13.55], [4.25, 12.75, 13.3], [2.05, 10.08, 11.41], [7.98, 10.9, 11.14], [9.42, 2.29, 3.04], [6.93, 1.85, 9.99], [1.56, 4.31, 1.84], [4.02, 5.78, 8.59], [10.91, 6.74, 7.11], [5.86, 11.36, 14.38], [2.24, 6.54, 4.89], [4.82, 12.69, 11.07], [0.19, 2.51, 2.42], [3.14, 3.16, 9.69], [8.1, 6.83, 0.02], [14.59, 9.34, 3.34], [9.3, 5.16, 7.92], [14.55, 10.99, 10.79], [10.37, 2.45, 12.73], [7.27, 0.29, 11.78], [3.67, 13.5, 6.13], [8.71, 14.17, 7.75], [9.17, 6.09, 4.04], [9.69, 8.71, 7.34], [13.13, 14.11, 1.42], [3.06, 0.83, 10.01], [6.76, 8.95, 11.8], [0.43, 5.18, 14.6], [14.31, 5.33, 7.68], [13.37, 5.39, 11.44], [12.07, 12.96, 9.21], [11.3, 13.86, 12.77], [7.51, 2.94, 1.87], [6.95, 11.02, 8.11], [11.13, 10.72, 14.43], [13.82, 2.18, 9.59], [11.24, 2.13, 7.49], [6.44, 7.63, 5.97], [0.61, 13.58, 7.2], [14.17, 11.54, 6.8], [2.6, 10.49, 1.85], [1.55, 4.3, 12.69], [12.79, 8.46, 4.68], [7.59, 7.42, 10.21], [10.8, 10.17, 8.81], [2.83, 14.46, 3.24], [11.95, 7.03, 0.97], [4.86, 7.75, 0.62], [12.45, 1.24, 12.92], [3.76, 8.14, 8.98], [13.45, 10.67, 14.63], [9.57, 13.12, 4.59], [2.79, 6.17, 12.01], [6.55, 0.15, 8.47], [2.25, 0.29, 0.9], [1.0, 9.81, 7.45], [9.26, 1.46, 6.48], [3.71, 10.38, 3.92], [2.02, 0.85, 12.19], [5.03, 5.43, 12.2], [0.58, 13.64, 11.82], [4.27, 3.3, 3.22], [11.09, 9.91, 4.02], [6.33, 11.1, 5.75], [10.54, 3.68, 9.18], [8.32, 13.99, 1.12]], "Sn": [[10.54, 9.03, 1.65], [11.31, 5.4, 2.84], [14.26, 14.33, 9.5], [6.23, 8.55, 8.35], [1.05, 3.22, 8.18], [4.42, 6.04, 6.08], [1.81, 9.07, 5.09], [7.52, 5.51, 2.17]]}}, "density": {"method": "The volume that VASP's r²SCAN+rVV10 gave after the learned potential's quench.", "known_error": "It was about 4% under the measured density in 32 chalcogenide glasses and films.", "g_per_cm3": 4.35}, "thermal_conductivity": {"method": "Calculated by the harmonic theory of Allen and Feldman, in r²SCAN+rVV10 without spin, by our plane-wave PAW DFT code. That relaxed the cell's atoms again at its volume, to 0.003 eV/Å, and found its force constants by perturbation theory, at 300 eV and Γ. They were interpolated to 4×4×4 wavevectors, with the long-ranged forces of the Born charges. A mode's diffusivity sums its couplings to the others by the heat flux, and we gave that sum's delta function a Gaussian's standard deviation of 0.32 meV, which is four spacings of the lower half of the modes. The modes have Bose–Einstein statistics, and the structure is frozen at every temperature. Anharmonicity, the long free paths of sound waves, any electrons' heat and a film's interfaces are left out.", "known_error": "It usually reads low, and it failed its check on changes. For about 35 chalcogenide glasses and films at room temperature, it gave a median of about 0.75 of the measured value, and 0.6 to 1.15 for eight in ten. Most bulk selenides read about 0.7, as did Ge₂Sb₂Te₅, the best-measured film, while one laboratory's films and two Te-rich glasses mostly read high. It followed the changes among bulk Ge–Ga–Se glasses, but among like tellurides it did worse than assuming none. Other temperatures are unchecked, and many such glasses soften or crystallise below 600 K.", "at_300_k_w_per_m_k": 0.135, "along_x_y_and_z_at_300_k_w_per_m_k": [0.135, 0.141, 0.129], "by_temperature_w_per_m_k": {"100 K": 0.125, "150 K": 0.131, "200 K": 0.133, "250 K": 0.134, "300 K": 0.135, "400 K": 0.135, "500 K": 0.136, "600 K": 0.136}}, "dielectric_response": {"method": "Perturbation theory in r²SCAN+rVV10 by our DFT code, on one shifted k-point, with the ions' part from the harmonic modes at Γ. One soft mode can dominate that part in a cell.", "known_error": "These weren't checked against measurements, and defect levels in a quenched cell's gap can inflate them. In 99 chalcogenide cells the electronic constant was a median 6% above that of a method in VASP, and the static one 9%.", "electronic_dielectric_constant": 7.45, "static_dielectric_constant": 9.88, "mean_born_charges_e": {"Se": -0.24, "Sn": 2.81}}, "run_times": ["r²SCAN+rVV10 relaxation, perturbation theory with a field and Allen–Feldman sums in our DFT code (100 atoms): 1,501 s on 16 vCPUs (AMD EPYC)."]}